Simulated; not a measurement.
{"material": "amorphous Si₁O₁.₄₅N₀.₃₆ on Ge", "family": "amorphous insulators on silicon, germanium and other cubic channels", "design": {"channel": "Ge", "host": "Si", "guest": null, "share": 0.1, "nitrogen": 0.2}, "what": "one periodic stack of amorphous Si₁O₁.₄₅N₀.₃₆ and Ge(001), with two interfaces", "formula": "Ge88N22O87Si52", "method": "A stack is periodic, with two abrupt interfaces on Ge(001), and has no native oxide, interlayer, hydrogen or fixed charge. The insulator has just enough extra anions to take the electrons of the faces' cut bonds. The insulator was melted and quenched between the faces by the learned potential PET-MAD, with every mass set to 25 u, under restraints that keep the channel whole, its back bonds free of anions, the anions apart and the film unpolarised. Then r²SCAN relaxed it for up to about eight steps at one k-point, with the channel's inner planes held, and lined up the two sides by the potentials at their atoms. The insulator's edges are medians over 6 cells of the glass alone, which PET-MAD quenched and r²SCAN relaxed. They are from PBE0 with 1/ε∞ of exact exchange, in one snapshot of PET-MAD's zero-point and 300 K vibrations. The channel's edges are HSE06's at r²SCAN's lattice, with the valence edge raised as spin–orbit coupling raises r²SCAN's. The code is our DFT code, but for the channel's lattice and spin–orbit shift and the glass's ε∞, which are VASP's.", "check_against_measurements": {"summary": "This method failed its check, against internal photoemission from one group on 12 channels and photoemission from seven groups on silicon. Between channels, a change in the insulator's conduction edge over the channel's valence edge was 0.68 eV off (root mean square), where 0.5 was allowed and predicting no change gives 0.70. A change of insulator was 0.69 eV off for electrons, against 0.64, and 0.87 for holes, against 0.92. Without silica, both were about twice as far off as predicting no change. Against internal photoemission, the conduction edges of insulators other than silica lay 0.5 eV too low on silicon, on average, and 0.5 eV too high on germanium. Barriers for holes were 0.7 eV too high on average, and Al₂O₃'s and HfO₂'s on silicon 0.9 to 2.3 eV too high. Nine of the alloy channels weren't compared, SiGe among them. The channel's gap, which the barrier for electrons subtracts, is unchecked, as are the density, the permittivity and the bonds.", "properties": {}}, "caveats": ["The potential feels no long-range field, and it sets where the ions near the interface end up, and so the interface's dipole. Melting eight pairs again in r²SCAN moved their mean barriers by up to 0.7 eV, and the standard errors leave that out.", "A stack has a gap if r²SCAN gives it over 0.3 eV at its one k-point. The others are averaged in, and the mean is unsound if they are the majority.", "By our own rule, a cell is partly crystallised if its cations' strongest Bragg peak is over half a perfect crystal's. Glassy ones have 0.15 to 0.4 of it, and some lie between.", "The hybrid's gaps of these glasses can miss those of real films by about 2 eV either way. Silica's is 9.9 eV against a measured 8.9 (Afanas'ev and Stesmans, 2000)."], "this_stack": {"electron_barrier_ev": null, "hole_barrier_ev": null, "r2scan_gap_at_one_k_point_ev": 0.048}, "mean_of_all_stacks": {"electron_barrier_ev": null, "hole_barrier_ev": null, "percent_with_a_gap": 10.0}, "partly_crystallised": false, "strongest_bragg_peak_of_the_cations": 0.191, "mean_atom_of_the_channel_faces": {"bonds_to_insulator_anions": 1.812, "bonds_to_insulator_cations": 0.188, "bonds_along_the_face": 0.25, "share_with_under_four_bonds": 0.062}, "largest_force_left_ev_angstrom": 0.239, "quench_ps": 13.8, "structure_from_learned_potential": {"lattice_angstrom": [[11.361, 0.0, 0.0], [0.0, 11.361, 0.0], [0.0, 0.0, 33.457]], "sites_fractional": [["Ge", 0.0085, 0.005, 0.4197], ["Ge", 0.2119, 0.2231, 0.4214], ["Ge", 0.0128, 0.4976, 0.4226], ["Ge", 0.2401, 0.7671, 0.4242], ["Ge", 0.5103, 0.0671, 0.4244], ["Ge", 0.7022, 0.1919, 0.4337], ["Ge", 0.5111, 0.4819, 0.4293], ["Ge", 0.7964, 0.7921, 0.4255], ["Ge", 0.115, 0.3666, 0.3786], ["Ge", 0.3722, 0.1447, 0.3761], ["Ge", 0.1173, 0.877, 0.3752], ["Ge", 0.3756, 0.6196, 0.3906], ["Ge", 0.6379, 0.3689, 0.3815], ["Ge", 0.8662, 0.1331, 0.385], ["Ge", 0.6205, 0.8889, 0.3906], ["Ge", 0.884, 0.6332, 0.3826], ["Ge", 0.9905, 0.2448, 0.3383], ["Ge", 0.2545, 0.0028, 0.3382], ["Ge", 0.9977, 0.7478, 0.3364], ["Ge", 0.2522, 0.499, 0.3425], ["Ge", 0.5067, 0.2611, 0.3369], ["Ge", 0.7475, 0.9997, 0.3419], ["Ge", 0.5015, 0.7506, 0.3453], ["Ge", 0.7547, 0.5049, 0.3411], ["Ge", 0.125, 0.125, 0.2971], ["Ge", 0.375, 0.375, 0.2971], ["Ge", 0.125, 0.625, 0.2971], ["Ge", 0.375, 0.875, 0.2971], ["Ge", 0.625, 0.125, 0.2971], ["Ge", 0.875, 0.375, 0.2971], ["Ge", 0.625, 0.625, 0.2971], ["Ge", 0.875, 0.875, 0.2971], ["Ge", 0.0, 0.0, 0.2547], ["Ge", 0.25, 0.25, 0.2547], ["Ge", 0.0, 0.5, 0.2547], ["Ge", 0.25, 0.75, 0.2547], ["Ge", 0.5, 0.0, 0.2547], ["Ge", 0.75, 0.25, 0.2547], ["Ge", 0.5, 0.5, 0.2547], ["Ge", 0.75, 0.75, 0.2547], ["Ge", 0.125, 0.375, 0.2122], ["Ge", 0.375, 0.125, 0.2122], ["Ge", 0.125, 0.875, 0.2122], ["Ge", 0.375, 0.625, 0.2122], ["Ge", 0.625, 0.375, 0.2122], ["Ge", 0.875, 0.125, 0.2122], ["Ge", 0.625, 0.875, 0.2122], ["Ge", 0.875, 0.625, 0.2122], ["Ge", 0.0, 0.25, 0.1698], ["Ge", 0.25, 0.0, 0.1698], ["Ge", 0.0, 0.75, 0.1698], ["Ge", 0.25, 0.5, 0.1698], ["Ge", 0.5, 0.25, 0.1698], ["Ge", 0.75, 0.0, 0.1698], ["Ge", 0.5, 0.75, 0.1698], ["Ge", 0.75, 0.5, 0.1698], ["Ge", 0.125, 0.125, 0.1273], ["Ge", 0.375, 0.375, 0.1273], ["Ge", 0.125, 0.625, 0.1273], ["Ge", 0.375, 0.875, 0.1273], ["Ge", 0.625, 0.125, 0.1273], ["Ge", 0.875, 0.375, 0.1273], ["Ge", 0.625, 0.625, 0.1273], ["Ge", 0.875, 0.875, 0.1273], ["Ge", 0.9948, 0.0013, 0.0858], ["Ge", 0.2497, 0.2543, 0.0849], ["Ge", 0.9992, 0.5024, 0.083], ["Ge", 0.2557, 0.744, 0.0858], ["Ge", 0.5084, 0.9955, 0.0838], ["Ge", 0.7508, 0.2493, 0.0844], ["Ge", 0.5037, 0.4902, 0.0844], ["Ge", 0.7617, 0.746, 0.0833], ["Ge", 0.122, 0.3752, 0.0414], ["Ge", 0.3937, 0.1421, 0.0466], ["Ge", 0.131, 0.8783, 0.049], ["Ge", 0.3769, 0.6139, 0.0429], ["Ge", 0.6391, 0.3798, 0.0391], ["Ge", 0.8596, 0.1099, 0.0426], ["Ge", 0.6287, 0.8586, 0.0403], ["Ge", 0.8973, 0.6351, 0.0352], ["Ge", 0.9738, 0.2552, 0.0063], ["Ge", 0.2657, 0.0078, 0.0152], ["Ge", 0.0784, 0.7501, 0.9932], ["Ge", 0.2543, 0.488, 0.9961], ["Ge", 0.5315, 0.2316, 0.9974], ["Ge", 0.7588, 0.9661, 0.9929], ["Ge", 0.541, 0.6917, 0.0028], ["Ge", 0.7217, 0.5509, 0.9992], ["Si", 0.9409, 0.2618, 0.5589], ["N", 0.0672, 0.7187, 0.7778], ["Si", 0.5096, 0.8123, 0.7287], ["Si", 0.3053, 0.1155, 0.8292], ["O", 0.6724, 0.8961, 0.8521], ["Si", 0.9713, 0.8963, 0.9345], ["O", 0.3967, 0.6933, 0.5728], ["O", 0.9751, 0.5251, 0.6261], ["Si", 0.0903, 0.2699, 0.609], ["Si", 0.1188, 0.5202, 0.6321], ["N", 0.4594, 0.7156, 0.9561], ["Si", 0.6632, 0.4611, 0.685], ["Si", 0.3417, 0.8106, 0.9567], ["O", 0.6257, 0.1126, 0.54], ["Si", 0.3835, 0.6024, 0.7676], ["O", 0.0039, 0.0584, 0.8396], ["O", 0.7573, 0.9605, 0.7362], ["O", 0.4202, 0.1964, 0.8247], ["O", 0.091, 0.1904, 0.7699], ["O", 0.9941, 0.8488, 0.5201], ["Si", 0.6157, 0.7259, 0.6581], ["O", 0.5075, 0.5391, 0.7774], ["O", 0.2601, 0.2851, 0.4685], ["N", 0.8938, 0.9019, 0.8058], ["Si", 0.269, 0.0097, 0.4643], ["N", 0.2026, 0.3321, 0.7031], ["Si", 0.5214, 0.254, 0.6472], ["O", 0.7528, 0.0903, 0.472], ["Si", 0.8575, 0.2688, 0.9412], ["Si", 0.3496, 0.8676, 0.8635], ["O", 0.9198, 0.5657, 0.7271], ["N", 0.6162, 0.5365, 0.47], ["O", 0.2053, 0.9626, 0.5053], ["O", 0.8918, 0.7928, 0.7326], ["O", 0.1462, 0.179, 0.6401], ["N", 0.9944, 0.2124, 0.9533], ["N", 0.1502, 0.0793, 0.4398], ["O", 0.4697, 0.8137, 0.843], ["O", 0.3624, 0.3878, 0.9787], ["O", 0.0029, 0.1969, 0.6996], ["Si", 0.1952, 0.4698, 0.7184], ["Si", 0.7831, 0.583, 0.8273], ["O", 0.9841, 0.5354, 0.9261], ["Si", 0.8428, 0.4485, 0.7233], ["N", 0.5763, 0.0883, 0.8886], ["N", 0.9015, 0.4628, 0.4554], ["O", 0.8458, 0.3364, 0.986], ["O", 0.5972, 0.0993, 0.9804], ["Si", 0.9641, 0.0364, 0.7924], ["Si", 0.5519, 0.2309, 0.5514], ["O", 0.1515, 0.5869, 0.8717], ["Si", 0.873, 0.4217, 0.6285], ["Si", 0.8493, 0.5076, 0.9135], ["Si", 0.3912, 0.2445, 0.483], ["O", 0.1624, 0.7452, 0.4792], ["Si", 0.6518, 0.0402, 0.8492], ["N", 0.6948, 0.4657, 0.7346], ["O", 0.722, 0.3117, 0.4669], ["O", 0.1908, 0.6145, 0.6047], ["O", 0.2469, 0.582, 0.5263], ["O", 0.8808, 0.1339, 0.7703], ["O", 0.1209, 0.3722, 0.8951], ["O", 0.7039, 0.4714, 0.8152], ["O", 0.9056, 0.5723, 0.803], ["O", 0.1085, 0.4935, 0.7572], ["O", 0.2329, 0.7405, 0.9789], ["O", 0.2179, 0.1782, 0.9245], ["Si", 0.49, 0.1037, 0.7112], ["Si", 0.9825, 0.8347, 0.7691], ["Si", 0.8921, 0.9681, 0.852], ["O", 0.603, 0.6905, 0.5332], ["Si", 0.6173, 0.4495, 0.7777], ["Si", 0.226, 0.278, 0.89], ["O", 0.3192, 0.533, 0.7317], ["O", 0.732, 0.7967, 0.6739], ["N", 0.5607, 0.2827, 0.5999], ["O", 0.7895, 0.5533, 0.5216], ["O", 0.4216, 0.2288, 0.5308], ["Si", 0.1448, 0.6001, 0.4932], ["O", 0.1921, 0.7884, 0.5559], ["O", 0.7641, 0.1673, 0.9354], ["O", 0.904, 0.9189, 0.9774], ["O", 0.2449, 0.787, 0.8455], ["Si", 0.6442, 0.03, 0.7519], ["O", 0.8519, 0.1626, 0.5428], ["N", 0.3956, 0.0957, 0.4662], ["Si", 0.6461, 0.083, 0.9313], ["O", 0.4996, 0.772, 0.6815], ["N", 0.8071, 0.4192, 0.674], ["O", 0.758, 0.5479, 0.9482], ["O", 0.7935, 0.9462, 0.5262], ["O", 0.0799, 0.2181, 0.5628], ["O", 0.9042, 0.8909, 0.8925], ["Si", 0.1471, 0.2057, 0.6885], ["Si", 0.5365, 0.6655, 0.5755], ["O", 0.6277, 0.5854, 0.6654], ["O", 0.349, 0.3486, 0.8979], ["N", 0.7746, 0.7508, 0.479], ["O", 0.8171, 0.5774, 0.874], ["O", 0.4129, 0.7386, 0.7544], ["N", 0.4871, 0.3495, 0.4647], ["Si", 0.4828, 0.6342, 0.9129], ["Si", 0.1095, 0.1195, 0.9476], ["N", 0.9117, 0.8989, 0.4474], ["Si", 0.1149, 0.5079, 0.9099], ["Si", 0.2652, 0.6468, 0.8505], ["O", 0.5971, 0.7432, 0.6101], ["O", 0.9054, 0.3478, 0.7496], ["O", 0.3625, 0.9292, 0.9833], ["Si", 0.5118, 0.1936, 0.7883], ["N", 0.5156, 0.9621, 0.7309], ["Si", 0.135, 0.8447, 0.5168], ["O", 0.7581, 0.4446, 0.5992], ["O", 0.2144, 0.2095, 0.8486], ["O", 0.6939, 0.6953, 0.8221], ["Si", 0.8687, 0.8632, 0.496], ["Si", 0.2593, 0.6654, 0.5668], ["O", 0.5072, 0.4994, 0.9269], ["Si", 0.4318, 0.3814, 0.9351], ["N", 0.6109, 0.0786, 0.7997], ["O", 0.0297, 0.7689, 0.9438], ["O", 0.9305, 0.3748, 0.5306], ["N", 0.938, 0.2978, 0.6093], ["O", 0.5611, 0.3683, 0.672], ["O", 0.1537, 0.5418, 0.4495], ["O", 0.3058, 0.593, 0.8084], ["O", 0.2094, 0.0906, 0.7099], ["O", 0.1606, 0.3937, 0.6137], ["O", 0.5736, 0.3184, 0.785], ["O", 0.8429, 0.3659, 0.9067], ["Si", 0.0046, 0.5903, 0.7667], ["O", 0.595, 0.6909, 0.8909], ["O", 0.6302, 0.1445, 0.7224], ["Si", 0.7546, 0.083, 0.5203], ["O", 0.1992, 0.529, 0.9489], ["O", 0.0193, 0.583, 0.5143], ["O", 0.3323, 0.0051, 0.8576], ["O", 0.1517, 0.5448, 0.678], ["O", 0.4291, 0.1746, 0.7484], ["O", 0.1559, 0.101, 0.9935], ["O", 0.2638, 0.0543, 0.7882], ["O", 0.5451, 0.5268, 0.5864], ["O", 0.7, 0.9521, 0.9444], ["O", 0.3331, 0.8524, 0.9115], ["Si", 0.6074, 0.7726, 0.8509], ["Si", 0.6204, 0.3912, 0.4871], ["Si", 0.9676, 0.2224, 0.7458], ["N", 0.4579, 0.1389, 0.6642], ["Si", 0.1638, 0.069, 0.7551], ["Si", 0.6925, 0.6375, 0.4995], ["O", 0.7923, 0.0704, 0.8547], ["O", 0.0756, 0.9929, 0.9294], ["O", 0.321, 0.8914, 0.4418], ["O", 0.6424, 0.7666, 0.743], ["Si", 0.6294, 0.4139, 0.5824], ["N", 0.6234, 0.357, 0.5356], ["Si", 0.7591, 0.8246, 0.7214], ["N", 0.0565, 0.9667, 0.7594], ["O", 0.5239, 0.2795, 0.947], ["O", 0.3701, 0.6257, 0.8838], ["Si", 0.9092, 0.4909, 0.5041]]}, "structure_after_r2scan": {"lattice_angstrom": [[11.361, 0.0, 0.0], [0.0, 11.361, 0.0], [0.0, 0.0, 33.457]], "sites_fractional": [["Ge", 0.0022, 0.0046, 0.4186], ["Ge", 0.2055, 0.2203, 0.4209], ["Ge", 0.9971, 0.4915, 0.4244], ["Ge", 0.2267, 0.7707, 0.4237], ["Ge", 0.5031, 0.0542, 0.4249], ["Ge", 0.7026, 0.1661, 0.432], ["Ge", 0.4807, 0.4998, 0.4326], ["Ge", 0.7929, 0.7884, 0.4242], ["Ge", 0.106, 0.366, 0.3804], ["Ge", 0.37, 0.1426, 0.3773], ["Ge", 0.1109, 0.8792, 0.3744], ["Ge", 0.3584, 0.6273, 0.3887], ["Ge", 0.613, 0.4011, 0.3853], ["Ge", 0.8629, 0.1268, 0.3819], ["Ge", 0.6184, 0.8808, 0.3903], ["Ge", 0.8873, 0.6342, 0.3832], ["Ge", 0.9889, 0.2447, 0.3376], ["Ge", 0.2539, 0.0019, 0.3382], ["Ge", 0.9969, 0.7465, 0.3355], ["Ge", 0.2439, 0.4941, 0.3421], ["Ge", 0.5079, 0.2591, 0.3392], ["Ge", 0.7428, 0.994, 0.3405], ["Ge", 0.4982, 0.7505, 0.3443], ["Ge", 0.7575, 0.5059, 0.342], ["Ge", 0.125, 0.125, 0.2971], ["Ge", 0.375, 0.375, 0.2971], ["Ge", 0.125, 0.625, 0.2971], ["Ge", 0.375, 0.875, 0.2971], ["Ge", 0.625, 0.125, 0.2971], ["Ge", 0.875, 0.375, 0.2971], ["Ge", 0.625, 0.625, 0.2971], ["Ge", 0.875, 0.875, 0.2971], ["Ge", 0.0, 0.0, 0.2547], ["Ge", 0.25, 0.25, 0.2547], ["Ge", 0.0, 0.5, 0.2547], ["Ge", 0.25, 0.75, 0.2547], ["Ge", 0.5, 0.0, 0.2547], ["Ge", 0.75, 0.25, 0.2547], ["Ge", 0.5, 0.5, 0.2547], ["Ge", 0.75, 0.75, 0.2547], ["Ge", 0.125, 0.375, 0.2122], ["Ge", 0.375, 0.125, 0.2122], ["Ge", 0.125, 0.875, 0.2122], ["Ge", 0.375, 0.625, 0.2122], ["Ge", 0.625, 0.375, 0.2122], ["Ge", 0.875, 0.125, 0.2122], ["Ge", 0.625, 0.875, 0.2122], ["Ge", 0.875, 0.625, 0.2122], ["Ge", 0.0, 0.25, 0.1698], ["Ge", 0.25, 0.0, 0.1698], ["Ge", 0.0, 0.75, 0.1698], ["Ge", 0.25, 0.5, 0.1698], ["Ge", 0.5, 0.25, 0.1698], ["Ge", 0.75, 0.0, 0.1698], ["Ge", 0.5, 0.75, 0.1698], ["Ge", 0.75, 0.5, 0.1698], ["Ge", 0.125, 0.125, 0.1273], ["Ge", 0.375, 0.375, 0.1273], ["Ge", 0.125, 0.625, 0.1273], ["Ge", 0.375, 0.875, 0.1273], ["Ge", 0.625, 0.125, 0.1273], ["Ge", 0.875, 0.375, 0.1273], ["Ge", 0.625, 0.625, 0.1273], ["Ge", 0.875, 0.875, 0.1273], ["Ge", 0.9942, 0.0009, 0.0858], ["Ge", 0.2492, 0.2547, 0.0847], ["Ge", 0.9988, 0.5017, 0.0833], ["Ge", 0.2543, 0.7441, 0.0859], ["Ge", 0.5073, 0.997, 0.0837], ["Ge", 0.75, 0.2489, 0.0843], ["Ge", 0.501, 0.4909, 0.0845], ["Ge", 0.7613, 0.747, 0.0831], ["Ge", 0.1195, 0.374, 0.0406], ["Ge", 0.3922, 0.1426, 0.0457], ["Ge", 0.1299, 0.878, 0.0486], ["Ge", 0.3739, 0.6145, 0.0428], ["Ge", 0.6364, 0.3793, 0.0392], ["Ge", 0.8578, 0.1079, 0.0426], ["Ge", 0.6255, 0.8587, 0.0401], ["Ge", 0.8949, 0.6328, 0.0355], ["Ge", 0.9691, 0.2533, 0.007], ["Ge", 0.2639, 0.007, 0.0153], ["Ge", 0.0718, 0.7541, 0.9922], ["Ge", 0.2509, 0.4896, 0.996], ["Ge", 0.5296, 0.2338, 0.9969], ["Ge", 0.7543, 0.9669, 0.9932], ["Ge", 0.5381, 0.6904, 0.0031], ["Ge", 0.7193, 0.5499, 0.0005], ["Si", 0.9373, 0.258, 0.5625], ["N", 0.0513, 0.7188, 0.78], ["Si", 0.5017, 0.8141, 0.7259], ["Si", 0.2981, 0.1159, 0.8295], ["O", 0.6662, 0.8978, 0.8507], ["Si", 0.9662, 0.8997, 0.9334], ["O", 0.3925, 0.6853, 0.5705], ["O", 0.9716, 0.5276, 0.6241], ["Si", 0.0908, 0.272, 0.61], ["Si", 0.1144, 0.5227, 0.6315], ["N", 0.4544, 0.7129, 0.9564], ["Si", 0.6578, 0.4621, 0.6825], ["Si", 0.3382, 0.8092, 0.9568], ["O", 0.6185, 0.1041, 0.5379], ["Si", 0.3771, 0.6064, 0.7667], ["O", 0.9985, 0.0581, 0.8386], ["O", 0.7491, 0.9603, 0.7346], ["O", 0.4113, 0.1976, 0.8229], ["O", 0.0779, 0.1824, 0.7706], ["O", 0.9859, 0.851, 0.5199], ["Si", 0.608, 0.7254, 0.6556], ["O", 0.5011, 0.5429, 0.7757], ["O", 0.2471, 0.2818, 0.469], ["N", 0.8867, 0.904, 0.8047], ["Si", 0.2606, 0.0087, 0.4641], ["N", 0.1947, 0.3337, 0.7051], ["Si", 0.5227, 0.255, 0.6419], ["O", 0.7707, 0.144, 0.4786], ["Si", 0.8538, 0.2665, 0.9416], ["Si", 0.3442, 0.8686, 0.8637], ["O", 0.9079, 0.5669, 0.7285], ["N", 0.6075, 0.539, 0.4683], ["O", 0.1961, 0.9614, 0.5047], ["O", 0.8832, 0.7934, 0.7308], ["O", 0.1486, 0.1816, 0.6409], ["N", 0.9904, 0.2114, 0.9537], ["N", 0.1436, 0.0766, 0.4388], ["O", 0.4634, 0.8156, 0.8422], ["O", 0.3606, 0.3916, 0.9779], ["O", 0.9988, 0.195, 0.6993], ["Si", 0.1873, 0.4736, 0.7183], ["Si", 0.7727, 0.5811, 0.8277], ["O", 0.9771, 0.5369, 0.9246], ["Si", 0.8339, 0.4484, 0.7222], ["N", 0.573, 0.0865, 0.8881], ["N", 0.8917, 0.445, 0.4582], ["O", 0.8381, 0.3304, 0.9864], ["O", 0.5952, 0.1008, 0.9798], ["Si", 0.9612, 0.0401, 0.7913], ["Si", 0.5506, 0.2268, 0.5469], ["O", 0.1476, 0.5872, 0.8714], ["Si", 0.871, 0.4235, 0.6274], ["Si", 0.8417, 0.5061, 0.9139], ["Si", 0.3801, 0.2452, 0.4819], ["O", 0.1494, 0.7434, 0.4789], ["Si", 0.6448, 0.0413, 0.8468], ["N", 0.6855, 0.4619, 0.7325], ["O", 0.6794, 0.3277, 0.4364], ["O", 0.1882, 0.6163, 0.6046], ["O", 0.2361, 0.5795, 0.5254], ["O", 0.871, 0.1312, 0.7686], ["O", 0.1162, 0.373, 0.8953], ["O", 0.6956, 0.471, 0.8131], ["O", 0.8988, 0.5705, 0.8049], ["O", 0.1009, 0.4984, 0.7571], ["O", 0.2262, 0.7434, 0.9783], ["O", 0.215, 0.181, 0.9256], ["Si", 0.486, 0.1072, 0.7078], ["Si", 0.9707, 0.8359, 0.7673], ["Si", 0.8846, 0.9713, 0.851], ["O", 0.5971, 0.699, 0.5299], ["Si", 0.6079, 0.4499, 0.7758], ["Si", 0.2215, 0.2792, 0.8907], ["O", 0.311, 0.536, 0.7313], ["O", 0.7242, 0.7973, 0.6714], ["N", 0.5637, 0.2838, 0.5941], ["O", 0.7781, 0.549, 0.5216], ["O", 0.4183, 0.2307, 0.5289], ["Si", 0.132, 0.5979, 0.4931], ["O", 0.1869, 0.7861, 0.5548], ["O", 0.7629, 0.1629, 0.9336], ["O", 0.8998, 0.9248, 0.9761], ["O", 0.2386, 0.7885, 0.8461], ["Si", 0.6362, 0.0309, 0.7498], ["O", 0.847, 0.1529, 0.5517], ["N", 0.3868, 0.0956, 0.4656], ["Si", 0.6443, 0.0805, 0.9315], ["O", 0.492, 0.7715, 0.679], ["N", 0.803, 0.4249, 0.6724], ["O", 0.7537, 0.5469, 0.9493], ["O", 0.7822, 0.9494, 0.5205], ["O", 0.0776, 0.2186, 0.5641], ["O", 0.8956, 0.8965, 0.8918], ["Si", 0.1429, 0.2069, 0.689], ["Si", 0.5333, 0.6631, 0.5718], ["O", 0.6203, 0.5856, 0.6631], ["O", 0.3449, 0.3496, 0.8975], ["N", 0.7746, 0.7458, 0.4777], ["O", 0.803, 0.5727, 0.8744], ["O", 0.405, 0.742, 0.7523], ["N", 0.4686, 0.3573, 0.4639], ["Si", 0.4787, 0.6346, 0.9128], ["Si", 0.1057, 0.1193, 0.9476], ["N", 0.9003, 0.9032, 0.4461], ["Si", 0.109, 0.509, 0.9097], ["Si", 0.261, 0.6481, 0.8506], ["O", 0.5909, 0.7385, 0.6075], ["O", 0.8998, 0.3479, 0.748], ["O", 0.3605, 0.9267, 0.9838], ["Si", 0.5009, 0.1943, 0.786], ["N", 0.5098, 0.9639, 0.7275], ["Si", 0.1269, 0.8437, 0.5166], ["O", 0.7595, 0.4393, 0.5961], ["O", 0.2075, 0.209, 0.8494], ["O", 0.6868, 0.6954, 0.8216], ["Si", 0.8633, 0.8619, 0.4941], ["Si", 0.2537, 0.663, 0.5657], ["O", 0.5055, 0.4994, 0.9256], ["Si", 0.4293, 0.3826, 0.9345], ["N", 0.6005, 0.0789, 0.7977], ["O", 0.0228, 0.7712, 0.9426], ["O", 0.9173, 0.3685, 0.5336], ["N", 0.9394, 0.298, 0.612], ["O", 0.56, 0.3689, 0.6667], ["O", 0.1392, 0.5399, 0.4494], ["O", 0.3002, 0.5983, 0.8076], ["O", 0.2052, 0.0923, 0.7105], ["O", 0.1599, 0.3962, 0.6142], ["O", 0.5618, 0.3197, 0.7833], ["O", 0.8364, 0.3645, 0.9075], ["Si", 0.9928, 0.588, 0.7678], ["O", 0.5894, 0.6948, 0.8907], ["O", 0.6249, 0.1464, 0.7207], ["Si", 0.7545, 0.0881, 0.5228], ["O", 0.1913, 0.5303, 0.949], ["O", 0.0076, 0.5784, 0.5147], ["O", 0.3281, 0.0067, 0.858], ["O", 0.1423, 0.5463, 0.6779], ["O", 0.4213, 0.175, 0.7454], ["O", 0.1513, 0.0958, 0.9931], ["O", 0.2561, 0.0534, 0.7887], ["O", 0.5517, 0.5222, 0.5769], ["O", 0.693, 0.9486, 0.9444], ["O", 0.3319, 0.8532, 0.9117], ["Si", 0.6005, 0.7739, 0.8503], ["Si", 0.611, 0.3905, 0.4796], ["Si", 0.9578, 0.2206, 0.7447], ["N", 0.4585, 0.1423, 0.6602], ["Si", 0.1584, 0.0655, 0.7549], ["Si", 0.6876, 0.6375, 0.4983], ["O", 0.7848, 0.0736, 0.8514], ["O", 0.0718, 0.9946, 0.9276], ["O", 0.3135, 0.8891, 0.4424], ["O", 0.6341, 0.7671, 0.7405], ["Si", 0.6375, 0.4101, 0.5747], ["N", 0.6348, 0.343, 0.5269], ["Si", 0.7503, 0.8254, 0.719], ["N", 0.0507, 0.9636, 0.7585], ["O", 0.521, 0.2797, 0.9462], ["O", 0.3663, 0.6266, 0.8834], ["Si", 0.8992, 0.4829, 0.5058]]}, "definitions": "The barrier for holes is the channel's valence edge less the insulator's, and that for electrons is the insulator's conduction edge less the channel's. By our own rule, the glass's valence edge passes over one filled level for every 20 anions, which in oxides usually puts it 0.2 to 0.7 eV under the highest, and with nitrogen can put it further. Its conduction edge passes over up to as many empty levels that are spread over fewer than ten atoms.", "notes_on_the_results": {"why_null": "Most of this design's stacks have no gap, so charge can cross their interfaces and pin the line-up. The mean barriers are left null, as are those of each stack with no gap."}, "run_times": ["r²SCAN and HSE06 on the channel's crystal in our DFT code (8 atoms): 44 s on 16 vCPUs (Intel Xeon).", "melt, quench and vibrations of the glass with PET-MAD, 6 runs (121 atoms): 1,526 to 1,768 s each on 4 vCPUs (Intel Xeon).", "r²SCAN relaxation of the glass in our DFT code, 6 runs (121 atoms): 119 to 493 s each on 16 vCPUs (AMD EPYC, Intel Xeon).", "levels of the glass in our DFT code, once with HSE06 and twice with dielectric-dependent PBE0, 6 runs (121 atoms): 172 to 542 s each on 16 vCPUs (AMD EPYC, Intel Xeon).", "melt and quench of the insulator on the channel with PET-MAD, 10 runs (249 atoms): 1,104 to 3,005 s each on 16 vCPUs (AMD EPYC, Intel Xeon).", "r²SCAN relaxation of the stack in our DFT code, 10 runs (249 atoms): 272 to 632 s each on 16 vCPUs (AMD EPYC, Intel Xeon)."]}